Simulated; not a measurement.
{"formula": "TiAgZn6", "space_group": "Amm2", "property": "electric field gradients and quadrupole couplings", "method": {"name": "r²SCAN", "program": "dft", "known_error": "In our tests on 74 crystals, none a known magnet or with a U, 83 quadrupole couplings lay typically 10% from the measured ones, but small ones can be far off, and in four salts with nearly degenerate d orbitals Fe's Mössbauer splittings were mostly 1.6 to 3 times too large."}, "notes": ["The gradients are for atoms at rest. Vzz is the tensor's principal value of largest size. A coupling is the size of eQVzz/h, for the isotope's tabulated quadrupole moment Q (Stone, IAEA, INDC(NDS)-0833, 2021). A site's number counts its element's sites in the structure's order.", "The gradients are those of the magnetic state, whose order, uneven filling of the orbitals or slight distortion can give a site a gradient or an asymmetry that the structure's symmetry forbids. Where it makes a site's atoms differ, the largest is given. An NQR line leaves out the hyperfine field of that order, which would split it.", "The remaining notes are on the crystal's structure and ground state.", "r²SCAN can give a metal moments that are too large, or that the real one lacks, and can choose the wrong order."], "caution": "Some of these results are doubtful; see the notes after them.", "structure": {"cell": {"a": 4.209, "b": 6.173, "c": 9.15}, "sites": [["Ti", "2a", 0, 0, 0], ["Ag", "2b", 0.5, 0, 0.2594], ["Zn", "2a", 0, 0, 0.4545], ["Zn", "2b", 0.5, 0, 0.8123], ["Zn", "4d", 0, 0.2115, 0.7246], ["Zn", "4e", 0.5, 0.2182, 0.533]], "relaxed_in": "r²SCAN", "starting_structure": "a calculated one from the Alexandria database"}, "values": {"sites": {"Ti": {"Vzz_1e21_V_per_m2": 1.22, "asymmetry": 0.8, "isotope": "49Ti", "quadrupole_coupling_size_MHz": 7.27, "highest_NQR_line_MHz": 1.45}, "Ag": {"Vzz_1e21_V_per_m2": 3.48, "asymmetry": 0.14}, "Zn1": {"Vzz_1e21_V_per_m2": 3.34, "asymmetry": 0.69, "Vzz_axis": "along c", "isotope": "67Zn", "quadrupole_coupling_size_MHz": 9.84, "highest_NQR_line_MHz": 2.74}, "Zn2": {"Vzz_1e21_V_per_m2": 4.65, "asymmetry": 0.81, "Vzz_axis": "along b", "isotope": "67Zn", "quadrupole_coupling_size_MHz": 13.7, "highest_NQR_line_MHz": 3.75}, "Zn3": {"Vzz_1e21_V_per_m2": -5.37, "asymmetry": 0.29, "Vzz_axis": "towards a neighbouring Ti", "isotope": "67Zn", "quadrupole_coupling_size_MHz": 15.8, "highest_NQR_line_MHz": 4.67}, "Zn4": {"Vzz_1e21_V_per_m2": 2.63, "asymmetry": 0.65, "Vzz_axis": "towards a neighbouring Zn", "isotope": "67Zn", "quadrupole_coupling_size_MHz": 7.75, "highest_NQR_line_MHz": 2.17}}}, "ground_state": {"method": "r²SCAN", "program": "dft", "energy_above_hull_meV_per_atom": 45, "magnetic_order": "antiferromagnetic", "kind_of_order_is_decided_in_this_method": false}, "notes_on_the_results": {"notes": ["At Ti and Ag, a coarser mesh of k-points may change the gradient by up to a quarter, or by 0.04 × 10²¹ V/m² where it is small.", "Where the asymmetry is near 1, Vzz's sign and axis say little.", "The remaining notes are on the crystal's structure and ground state.", "The magnetic order is undecided, since the lowest states are too close to rank with confidence."]}, "run_times": {"this_property": ["r²SCAN single point with electric field gradients, 2 runs (16 atoms, spin-polarised): 65 s (360 k-points) and 75 s (770 k-points) on 16 vCPUs (AMD EPYC)."]}}